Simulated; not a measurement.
{"material": "amorphous Si₅₂B₂₄P₁₇Zn₇ oxide", "nominal_atomic_percent": {"B": 8.29, "O": 65.46, "P": 5.87, "Si": 17.96, "Zn": 2.42}, "how_its_cells_were_made": "The learned potential PET-MAD-S 1.6 cooled 6 melts of about 99 atoms (starting temperature 3800 to 4500 K) at 110 to 120 K/ps, with its pressure corrected to DFT's, to 45% of their starting temperature, and then to 300 K in a few ps. VASP, in r²SCAN+rVV10 without spin, then relaxed each glass's atoms and volume at 0 K. Springs kept the hot anions from pairing. So fast a quench leaves more disorder than a real glass has, and the composition may really crystallise or unmix.", "cells": 6, "density": {"method": "The volume that VASP's r²SCAN+rVV10 gave after the learned potential's quench.", "known_error": "It was 4% from the measured density (root mean square) in 45 oxide glasses and dense films.", "g_per_cm3": 2.34}, "thermal_conductivity": {"method": "Calculated by the harmonic theory of Allen and Feldman, in r²SCAN+rVV10 without spin, by our plane-wave PAW DFT code. That relaxed each cell's atoms again at its volume, to 0.003 eV/Å, and found its force constants by perturbation theory, at 500 eV and Γ. They were interpolated to 4×4×4 wavevectors, with the long-ranged forces of the Born charges. A mode's diffusivity sums its couplings to the others by the heat flux, and we gave that sum's delta function a Gaussian's standard deviation of 1.6 meV, which is four spacings of the lower half of the modes. The modes have Bose–Einstein statistics, and the structure is frozen at every temperature. Anharmonicity, the long free paths of sound waves, any electrons' heat and a film's interfaces are left out.", "known_error": "It usually reads low, and it failed its check on films. For about 55 bulk oxide glasses at room temperature, it gave a median 0.8 of the measured value, and 0.65 to 1.1 for eight in ten. About a quarter of those were measured as diffusivities, which we multiplied by our own heat capacities. For 19 oxide and nitride films the median was 0.8 too, but that range was 0.5 to 1.6, and it predicted the changes between one laboratory's films no better than assuming none. In–Zn and In–Ga–Zn oxides read 0.45 to 0.75, and no oxide of Hf or Zr could be checked. Other temperatures are nearly unchecked, and the cold values can be much lower still, as Si₃N₄'s was at 100 K.", "numerical_tests": "In tests on three to fourteen oxide cells each, other k-points, a higher cutoff or HSE06 moved the value at 300 K by under 2%. Twice the atoms moved Al₂O₃'s by 2%, and SiO₂'s by −1 ± 8%. VASP's force constants, with our own sum, agreed within 3% in two cells.", "cautions": ["Some of these results are doubtful; see the notes after them."], "at_300_k_w_per_m_k": 0.727, "its_standard_error_over_the_cells": 0.02, "by_cell_at_300_k_w_per_m_k": {"1": 0.709, "2": 0.757, "3": 0.819, "4": 0.683, "5": 0.725, "6": 0.667}, "thermal_diffusivity_at_300_k_mm2_per_s": 0.427, "by_temperature_w_per_m_k": {"100 K": 0.38, "150 K": 0.511, "200 K": 0.604, "250 K": 0.674, "300 K": 0.727, "400 K": 0.803, "500 K": 0.853, "600 K": 0.887}, "notes_on_the_results": {"cautions": ["In cell 3, some interpolated modes away from Γ are imaginary, and are left out."]}}, "minimum_thermal_conductivity": {"method": "Cahill and Pohl's formula, for comparison, with the speeds of sound from Voigt's averages of VASP's r²SCAN+rVV10 elastic constants. For those a learned potential proposed how the ions follow a strain.", "known_error": "For about 75 oxides and nitrides, the value at 300 K was a median 1.0 times the measured one, and 0.7 to 1.6 for eight in ten. Such cells' Young's moduli average about a fifth under the measured ones, so the speeds are probably a tenth low.", "longitudinal_and_transverse_speeds_km_per_s": [4.93, 2.9], "at_300_k_w_per_m_k": 0.92, "at_high_temperature_w_per_m_k": 1.0}, "thermodynamics": {"method": "Our harmonic sums over the same r²SCAN+rVV10 modes of our DFT code, at constant volume.", "known_error": "They weren't checked against measurements. They leave out anharmonicity, expansion, the glass transition and the configurational entropy.", "heat_capacity_j_per_g_k": {"100 K": 0.277, "150 K": 0.418, "200 K": 0.538, "250 K": 0.64, "300 K": 0.728, "400 K": 0.865, "500 K": 0.962, "600 K": 1.03}, "vibrational_entropy_at_300_k_j_per_k_and_mole_of_atoms": 14.7, "zero_point_energy_mev_per_atom": 108.0}, "vibrations": {"method": "Our sums over the same harmonic r²SCAN+rVV10 modes and Allen–Feldman diffusivities of our DFT code, with the cells pooled. A participation ratio is 1 where all atoms share a mode's energy equally.", "known_error": "They weren't checked against measurements. In four cells of various glasses, VASP's wavenumbers agreed within about 5 cm⁻¹ (root mean square). So small a cell describes the lowest band poorly, and overstates a localised mode's participation ratio.", "columns": ["per cent of the modes", "their mean diffusivity in mm²/s", "per cent of the conductivity at 300 K", "their mean participation ratio at Γ", "per cent of the infrared intensity at Γ, by the Born charges of every cell"], "by_wavenumber_per_cm": {"0 to 100": [7.9, 0.724, 22.9, 0.37, 0.2], "100 to 200": [11.6, 0.586, 26.4, 0.42, 0.5], "200 to 300": [10.2, 0.471, 17.3, 0.42, 0.7], "300 to 400": [11.1, 0.383, 13.7, 0.44, 2.6], "400 to 500": [10.5, 0.279, 8.2, 0.42, 7.7], "500 to 600": [6.8, 0.223, 3.6, 0.31, 4.0], "600 to 700": [6.6, 0.234, 3.0, 0.28, 3.4], "700 to 800": [5.5, 0.249, 2.1, 0.29, 3.9], "800 to 900": [4.7, 0.13, 0.8, 0.18, 4.9], "900 to 1000": [4.0, 0.082, 0.3, 0.12, 8.2], "1000 to 1100": [6.5, 0.162, 0.7, 0.17, 27.1], "1100 to 1200": [6.5, 0.227, 0.7, 0.18, 14.9], "1200 to 1300": [3.2, 0.195, 0.2, 0.13, 7.2], "1300 to 1400": [2.8, 0.154, 0.1, 0.07, 7.7], "1400 to 1500": [1.8, 0.149, 0.1, 0.05, 6.3], "1500 to 1600": [0.3, 0.165, 0.0, 0.04, 0.9]}}, "dielectric_response": {"method": "Perturbation theory in r²SCAN+rVV10 by our DFT code, on a shifted 2×2×2 mesh, with the ions' part from the harmonic modes at Γ. One soft mode can dominate that part in a cell, so these are medians over every cell.", "known_error": "These weren't themselves checked against measurements. In 356 oxide cells both constants were a median 2% above those of a method in VASP, whose static constant erred by about 25% against measured oxides. That one was 1.6 to 1.8 times too high for five of nine films with much La or Zr, and only 0.4 to 0.6 of the four highest measured constants, those of Nb₂O₅, SrTa₂O₆, LaLuO₃ and a bismuth borate.", "electronic_dielectric_constant": 2.22, "static_dielectric_constant": 4.42, "mean_born_charges_e": {"B": 2.29, "O": -1.57, "P": 3.45, "Si": 3.28, "Zn": 1.96}}, "run_times": ["r²SCAN+rVV10 relaxation, perturbation theory with a field and Allen–Feldman sums in our DFT code, 6 runs (98 to 101 atoms): 402 to 470 s each on 16 vCPUs (AMD EPYC, Intel Xeon)."]}